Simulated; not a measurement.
{"formula": "Sr2Bi2O5", "space_group": "P2_1/m", "property": "Seebeck coefficient against doping and temperature", "of": {"carriers": "electrons"}, "method": {"name": "Boltzmann equation at a constant relaxation time, on HSE06's bands with spin–orbit coupling, as our own script fitted them to its levels and r²SCAN's", "program": "The DFT code and BoltzTraP2 26.3.1", "known_error": "In our only tests with gaps over 1 eV in r²SCAN, on three oxides and TiCoSb, whose gaps reach 2.2 eV, it fell short of all 14 measured coefficients, typically by a third."}, "notes": ["BoltzTraP2 interpolated the bands from 416 k-points that symmetry leaves distinct, and misses further points near the edges by about 1 meV.", "Each mass is that of one parabolic band with as many electrons and the same conductivity or Seebeck coefficient.", "While one sign of carrier conducts, the coefficient depends on how the relaxation time changes with energy, and not on its length. The second set of values has scattering in proportion to the density of states, which in doped crystals missed measurements by more, nearly always falling short, and sometimes had the wrong sign.", "The highest power factor is sought among the dopings of 10¹⁷ to 10²¹ per cm³ that give the coefficient the carriers' own sign, and leave the Fermi level within 0.5 eV of the gap.", "Doping only moves the Fermi level in the static crystal's bands, which is crude at 10²¹ per cm³. Phonon drag and polarons are left out, and whether the crystal can be so doped or so heated isn't calculated."], "caution": "Some of these results are doubtful; see the notes after them.", "structure": {"cell": {"a": 7.433, "b": 6.186, "c": 7.666, "beta": 104.49}, "sites": [["Sr", "2e", 0.1058, 0.25, 0.1495], ["Sr", "2e", 0.1325, 0.25, 0.6579], ["Bi", "2e", 0.617, 0.25, 0.0364], ["Bi", "2e", 0.6333, 0.25, 0.5256], ["O", "2e", 0.5162, 0.25, 0.7518], ["O", "4f", 0.1719, 0.5106, 0.4091], ["O", "4f", 0.1865, 0.5106, 0.9276]], "relaxed_in": "r²SCAN", "starting_structure": "a calculated one from the Materials Project"}, "values": {"net_doping_per_cm3": [1e+18, 1e+19, 1e+20, 1e+21], "seebeck_coefficient_microvolt_per_K": {"300 K": [-585, -388, -203, -55], "600 K": [-675, -477, -281, -101], "900 K": [-717, -519, -322, -131]}, "seebeck_coefficient_with_scattering_by_density_of_states_microvolt_per_K": {"300 K": [-516, -321, -146, -65], "600 K": [-635, -438, -249, -92], "900 K": [-693, -495, -300, -121]}, "seebeck_coefficient_by_axis_microvolt_per_K": {"best conducting": {"300 K": [-592, -395, -210, -58], "600 K": [-682, -484, -288, -104], "900 K": [-723, -525, -327, -134]}, "second": {"300 K": [-551, -353, -162, -12], "600 K": [-615, -417, -220, -42], "900 K": [-650, -452, -254, -62]}, "third": {"300 K": [-535, -337, -146, 25], "600 K": [-595, -397, -198, 0], "900 K": [-627, -428, -229, -27]}}, "conductivity_over_relaxation_time_1e18_per_ohm_m_s": {"300 K": [0.044, 0.44, 4.3, 38], "600 K": [0.041, 0.41, 4.1, 38], "900 K": [0.039, 0.39, 3.9, 37]}, "conductivity_over_relaxation_time_by_axis_1e18_per_ohm_m_s": {"best conducting": {"300 K": [0.11, 1.1, 11, 110], "600 K": [0.11, 1.1, 11, 110], "900 K": [0.11, 1.1, 11, 110]}, "second": {"300 K": [0.016, 0.15, 1.4, 4.6], "600 K": [0.0097, 0.097, 0.89, 4.4], "900 K": [0.0069, 0.069, 0.65, 3.9]}, "third": {"300 K": [0.0048, 0.047, 0.4, 0.94], "600 K": [0.0026, 0.026, 0.23, 0.83], "900 K": [0.0017, 0.017, 0.15, 0.7]}}, "fermi_level_above_the_conduction_band_bottom_eV": {"300 K": [-0.11, -0.05, 0.02, 0.16], "600 K": [-0.28, -0.16, -0.03, 0.16], "900 K": [-0.46, -0.28, -0.1, 0.14]}, "conductivity_mass_in_electron_masses": {"300 K": [0.63, 0.64, 0.65, 0.74], "600 K": [0.69, 0.69, 0.69, 0.74], "900 K": [0.72, 0.72, 0.72, 0.75]}, "seebeck_mass_in_electron_masses": {"300 K": [2.0, 2.0, 2.1, 1.9], "600 K": [2.0, 2.0, 2.0, 1.8], "900 K": [1.9, 1.9, 1.9, 1.7]}, "highest_power_factor_over_relaxation_time_1e10_W_per_m_K2_s": {"300 K": 21, "600 K": 45, "900 K": 68}, "doping_at_that_power_factor_per_cm3": {"300 K": 3e+20, "600 K": 4e+20, "900 K": 7e+20}, "seebeck_coefficient_at_that_power_factor_microvolt_per_K": {"300 K": -135, "600 K": -160, "900 K": -165}, "gap_of_these_bands_eV": 3.17}, "ground_state": {"method": "r²SCAN", "program": "dft", "energy_above_hull_meV_per_atom": 0, "magnetic_order": "none"}, "notes_on_the_results": {"notes": ["The bands are r²SCAN's, corrected by a fit to HSE06's own levels at 38 k-points. Near the edges the fit misses a point that is left out of it by about 3 meV, on average.", "The bands have a gap of 3.17 eV, against a gap of 2.62 eV in r²SCAN with spin–orbit coupling.", "Within 0.3 eV of their bottom, the conduction bands have minima at a point near k = (0, 0.28, 0) (2 valleys) and at the zone-boundary point k = (0.5, 0, 0) (one valley, 0.28 eV higher). Here k is in the reciprocal axes of the conventional cell. Valleys with a barrier of under 15 meV between them count as one.", "The values without an axis are for grains of all orientations side by side. In so low a symmetry the axes are the conductivity's principal ones, which are found anew at each doping and temperature. It can conduct under 5% as well along the second and along the third as it does at best, so the coefficient there is of little use.", "The remaining notes are on the crystal's structure and ground state.", "Without spin–orbit coupling, a wide gap in r²SCAN of an oxide of Bi is typically within about 10% of the measured edge of absorption."]}, "run_times": {"this_property": ["r²SCAN+SOC single point with band energies, 8 runs (18 atoms, 24 k-points): from 16 s (bands at 8 k-points) to 53 s (bands at 88 k-points) on 16 vCPUs (AMD EPYC), summing to 5.2 min.", "Gaussian-process model of a hybrid's correction to the bands, 3 runs: 1 to 3 s each on 4 vCPUs (AMD EPYC), summing to 6 s.", "HSE06+SOC single point with band energies, 4 runs (18 atoms, 18 k-points, light settings): from 52 s (bands at 6 k-points) to 63 s (bands at 9 k-points) on 32 vCPUs (AMD EPYC), summing to 3.9 min.", "BoltzTraP2, band interpolation and Boltzmann transport (18 atoms, 11 bands, 416 irreducible k-points): 6 s on 4 vCPUs (AMD EPYC).", "BoltzTraP2, band interpolation and search for valleys (18 atoms, 11 bands, 416 irreducible k-points): 4 s on 4 vCPUs (AMD EPYC).", "Together these used 3.5 vCPU-hours."]}}